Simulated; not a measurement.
{"material": "AlN with Zn on 8.33% of the cation sites and Ti on 8.33% of the cation sites, as a (0001) film at +2% biaxial strain", "series": ["AlN with 4 X on cation sites and 4 Ti on cation sites, in a cell of 48 formula units, as a film at +2% strain: the element X changes", "AlN with 4 Zn on cation sites and 4 Ti on cation sites, in a cell of 48 formula units, as a film: the strain changes", "AlN with 4 Zn on cation sites and 4 X on cation sites, in a cell of 48 formula units, as a film at +2% strain: the element X changes", "AlN with n Zn on cation sites and n Ti on cation sites, in a cell of 48 formula units, as a film at +2% strain: the number n changes"], "method": "Plane-wave PAW DFT in our DFT code, with static nuclei, in a neutral periodic cell of 48 formula units, Al40Zn4Ti4N48. Structures were searched with the learned potential PET-MAD, which also proposed the steps, and relaxed on r²SCAN+rVV10's forces at the k-point (¼, ¼, ¼). Values in r²SCAN, PBEsol and LDA are each relaxed again in that functional, on its own lattice, and HSE06's are single points on the r²SCAN+rVV10 structures. Energies, gaps and charges are taken on four k-points that include Γ, after a search for lower electronic states, which also tries spin in the main method, and in the others if the gap is narrow. A gap is between the last filled and the first empty level there, a defect's included. The smooth cutoff is centred at 570 eV, or 510 eV in HSE06. The film is a bulk cell with no surfaces, whose plane is held at this strain from the same composition's stress-free wurtzite phase (positive is tensile). Its height is free. The cations are in one fixed quasi-random arrangement. VASP 6.6.1 repeated the r²SCAN+rVV10 points at (¼, ¼, ¼) and 600 eV. Coordinations are Hoppe's effective ones, with their weighted bond lengths. The layered structure is the wurtzite's own cell, relaxed with each column's mean buckling held at zero, so it needn't be a minimum. Two cells' levels are lined up by the mean electrostatic potential at their N atoms. There is no vibrational, surface or interface energy.", "known_errors": ["The checks against measurements give mean differences, for r²SCAN+rVV10 unless another method is named. Our marks were set beforehand. A value's is in brackets, and changes between compositions or stresses have to be within 50% of their size, with 80% going the right way.", "The lattice constant a, against AlScN and GaScN films: 0.8% off on 13 values (mark 1%); the changes are 31% off; 9 of 9 go the right way. This met our marks.", "The ratio c/a, against AlScN, AlBN, GaScN and ZnMgO films: 0.9% off on 20 values (mark 1.5%); the changes are 33% off; 12 of 12 go the right way. This met our marks.", "The HSE06 gap, against AlScN, AlBN, AlYN and ZnMgO films: 12% off on 13 values (mark 10%); the changes are 39% off; 7 of 8 go the right way. This missed our marks.", "The dopant's share past which rock salt is lower than wurtzite, against where it first appears in films: 33% off on 4 values (mark 25%). This missed our marks. It's 49% against 35 to 40% in AlScN, 37% against 58% in ZnMgO, and 19% against 30% in AlCrN.", "Other dopants weren't checked, nor the effects of vacancies or strain.", "VASP's r²SCAN+rVV10 differs by 1% on 7 energies (of 339 meV per formula unit on average).", "In undoped crystals, on 33 energies (of 350 meV per formula unit on average), the differences from the RPA are 3% for r²SCAN+rVV10, 5% for r²SCAN, 9% for PBEsol, 6% for LDA and 4% for HSE06.", "A doped cell's stress-free phases are searched twice, the second time harder. So a lower form may remain.", "Another quasi-random arrangement of the dopants changed 36 energies between phases by 5% on average, and 27 meV per formula unit at most."], "energy_over_the_wurtzite_phase_meV_per_formula_unit": {"layered hexagonal (held flat)": {"r²SCAN+rVV10": 221.2, "r²SCAN": 229.6, "PBEsol": 189.3, "LDA": 188.8, "HSE06": 221.9, "r²SCAN+rVV10 in VASP": 216.8, "methods_agree_on_the_sign": "yes"}}, "lowest_of_these": {"r²SCAN+rVV10": "wurtzite", "r²SCAN": "wurtzite", "PBEsol": "wurtzite", "LDA": "wurtzite", "HSE06": "wurtzite", "r²SCAN+rVV10 in VASP": "wurtzite"}, "changes": {"from": "AlN with Zn on 8.33% of the cation sites and Ti on 8.33% of the cation sites, as a (0001) film at 0% biaxial strain", "the layered hexagonal (held flat) phase's energy over the wurtzite phase's, in meV per formula unit": {"r²SCAN+rVV10": -134.1, "r²SCAN": -131.7, "PBEsol": -129.0, "LDA": -134.9, "HSE06": -131.9, "methods_agree_on_the_sign": "yes"}, "the wurtzite phase's gap, in eV": {"r²SCAN+rVV10": -0.08, "r²SCAN": -0.07, "PBEsol": -0.08, "LDA": -0.08, "HSE06": -0.08, "methods_agree_on_the_sign": "yes"}, "the wurtzite phase's last filled and first empty levels, in eV": {"HSE06": [0.15, 0.07]}}, "phases": {"wurtzite": {"search": "PET-MAD relaxed 17 starts, of which 17 kept this phase, and r²SCAN+rVV10 refined 1.", "r²SCAN+rVV10": {"a_A": 3.2, "c_A": 4.914, "c_over_a": 1.536, "mean_u": 0.3904, "least_and_most_buckling_of_a_column_A": [0.39, 0.59], "volume_per_cation_site_A3": 21.79, "by_element": {"Al": {"coordination": 4.0, "bond_A": 1.907, "bader_charge_e": 2.5}, "Zn": {"coordination": 4.0, "bond_A": 2.049, "bader_charge_e": 1.1}, "Ti": {"coordination": 3.9, "bond_A": 1.939, "bader_charge_e": 2.05}, "N": {"coordination": 3.9, "bond_A": 1.917, "bader_charge_e": -2.34}}, "mean_stress_in_the_plane_GPa": 8.0}, "r²SCAN": {"a_A": 3.204, "c_A": 4.924}, "PBEsol": {"a_A": 3.207, "c_A": 4.912}, "LDA": {"a_A": 3.182, "c_A": 4.87}, "gap_eV": {"r²SCAN+rVV10": 1.94, "r²SCAN": 1.95, "PBEsol": 1.68, "LDA": 1.66, "HSE06": 2.9}}, "layered hexagonal (held flat)": {"r²SCAN+rVV10": {"a_A": 3.2, "c_A": 4.357, "c_over_a": 1.362, "mean_u": 0.5, "least_and_most_buckling_of_a_column_A": [0.0, 0.0], "volume_per_cation_site_A3": 19.32, "by_element": {"Al": {"coordination": 3.9, "bond_A": 1.878, "bader_charge_e": 2.53}, "Zn": {"coordination": 3.9, "bond_A": 1.979, "bader_charge_e": 1.14}, "Ti": {"coordination": 4.3, "bond_A": 1.928, "bader_charge_e": 2.06}, "N": {"coordination": 3.9, "bond_A": 1.889, "bader_charge_e": -2.37}}, "mean_stress_in_the_plane_GPa": -17.4}, "r²SCAN": {"a_A": 3.204, "c_A": 4.37}, "PBEsol": {"a_A": 3.207, "c_A": 4.36}, "LDA": {"a_A": 3.182, "c_A": 4.315}, "gap_eV": {"r²SCAN+rVV10": 1.44, "r²SCAN": 1.45, "PBEsol": 1.16, "LDA": 1.14, "HSE06": 2.35}, "last_filled_and_first_empty_levels'_shifts_from_the_wurtzite_phase_eV": {"HSE06": [0.72, 0.17]}}}, "r²SCAN+rVV10_structure_of_the_wurtzite_phase": {"cell_A": [[9.6, 0.0, 0.0], [0.0, 11.086, 0.0], [0.0, 0.0, 9.828]], "fractional_positions": {"Al": "0.9994 0.9993 0.9992; 0.1669 0.2480 0.9986; 0.0026 0.1638 0.2511; 0.1646 0.4104 0.2509; 0.0003 0.9991 0.5024; 0.1666 0.2459 0.5030; 0.9996 0.1661 0.7506; 0.1642 0.4134 0.7500; 0.0025 0.5007 0.9957; 0.1643 0.7524 0.9962; 0.0006 0.6683 0.2536; 0.1656 0.9221 0.2521; 0.9991 0.5012 0.5045; 0.1619 0.7555 0.5037; 0.9998 0.6678 0.7503; 0.1659 0.9186 0.7521; 0.3336 0.9993 0.9968; 0.5006 0.2495 0.9992; 0.3329 0.1661 0.2506; 0.4989 0.4087 0.2481; 0.4999 0.2453 0.5032; 0.3344 0.1638 0.7516; 0.3326 0.4972 0.0003; 0.4994 0.7522 0.9935; 0.5010 0.9258 0.2538; 0.5016 0.7564 0.5033; 0.5000 0.9184 0.7518; 0.8326 0.2481 0.9955; 0.6645 0.1630 0.2520; 0.6675 0.9992 0.5011; 0.8335 0.2457 0.5025; 0.6655 0.1656 0.7514; 0.8338 0.4164 0.7521; 0.6641 0.4991 0.9929; 0.8362 0.7520 0.9957; 0.8338 0.9223 0.2529; 0.6682 0.4991 0.5045; 0.8365 0.7530 0.5034; 0.6689 0.6683 0.7506; 0.8342 0.9179 0.7516", "Zn": "0.3321 0.0012 0.5037; 0.5024 0.4121 0.7507; 0.3331 0.6710 0.7524; 0.6672 0.0002 0.9993", "Ti": "0.3303 0.6683 0.2350; 0.3326 0.4985 0.4969; 0.8354 0.4141 0.2440; 0.6689 0.6696 0.2452", "N": "0.9993 0.0016 0.1934; 0.1645 0.2491 0.1927; 0.9994 0.1662 0.4441; 0.1594 0.4147 0.4435; 0.9995 0.0024 0.6949; 0.1654 0.2487 0.6959; 0.9996 0.1670 0.9447; 0.1668 0.4160 0.9449; 0.0039 0.5017 0.1935; 0.1608 0.7529 0.1943; 0.9988 0.6645 0.4448; 0.1549 0.9129 0.4400; 0.9996 0.4992 0.6966; 0.1560 0.7556 0.6938; 0.0006 0.6650 0.9455; 0.1649 0.9168 0.9474; 0.3325 0.0007 0.1935; 0.5012 0.2468 0.1946; 0.3321 0.1792 0.4395; 0.5069 0.4153 0.4422; 0.3316 0.9990 0.7086; 0.4995 0.2383 0.6918; 0.3330 0.1680 0.9468; 0.4978 0.4179 0.9596; 0.3308 0.4941 0.2022; 0.5022 0.7554 0.1942; 0.3327 0.6723 0.4367; 0.5096 0.9133 0.4421; 0.3221 0.4957 0.6827; 0.5110 0.7534 0.6925; 0.3317 0.6645 0.9703; 0.4910 0.9113 0.9430; 0.6686 0.0007 0.2063; 0.8344 0.2475 0.1943; 0.6686 0.1673 0.4449; 0.8346 0.4157 0.4401; 0.6691 0.0001 0.6948; 0.8344 0.2517 0.6946; 0.6670 0.1781 0.9416; 0.8347 0.4179 0.9496; 0.6641 0.4985 0.1937; 0.8375 0.7521 0.1945; 0.6688 0.6656 0.4397; 0.8351 0.9160 0.4461; 0.6787 0.5056 0.6932; 0.8342 0.7500 0.6950; 0.6677 0.6665 0.9492; 0.8445 0.9112 0.9416"}}, "run_times": ["one phase's search with PET-MAD, and its r²SCAN+rVV10 relaxations in our DFT code, 2 runs (96 atoms): 166 to 174 s each on 8 vCPUs (AMD EPYC).", "one phase's r²SCAN+rVV10 relaxations in our DFT code as a clamped film, with starts and steps from PET-MAD (96 atoms): 231 s on 8 vCPUs (Intel Xeon).", "one route's r²SCAN+rVV10 relaxations and elastic bands in our DFT code, with starts and steps from PET-MAD (96 atoms): 536 s on 8 vCPUs (AMD EPYC 9755).", "r²SCAN+rVV10 single points in our DFT code, with a search for lower electronic states and Bader charges (96 atoms): 486 s on 8 vCPUs (AMD EPYC 9755).", "the phases, bands and saddle relaxed again in r²SCAN, in our DFT code, with steps from PET-MAD (96 atoms): 417 s on 8 vCPUs (AMD EPYC 9755).", "r²SCAN single points in our DFT code, with a search for lower electronic states (96 atoms): 165 s on 8 vCPUs (AMD EPYC 9755).", "the phases, bands and saddle relaxed again in PBEsol, in our DFT code, with steps from PET-MAD (96 atoms): 258 s on 8 vCPUs (AMD EPYC 9755).", "PBEsol single points in our DFT code, with a search for lower electronic states (96 atoms): 42 s on 8 vCPUs (AMD EPYC 9755).", "the phases, bands and saddle relaxed again in LDA, in our DFT code, with steps from PET-MAD (96 atoms): 444 s on 8 vCPUs (AMD EPYC 9755).", "LDA single points in our DFT code, with a search for lower electronic states (96 atoms): 49 s on 8 vCPUs (AMD EPYC 9755).", "HSE06 single points in our DFT code, with a search for lower electronic states (96 atoms): 26 s on one H100."]}